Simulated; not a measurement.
{"title": "On fluorinated monoclinic HfO₂(-111), with 18.3 F per nm², one Hf atom takes 4 CF₃COO in exchange for the surface's halide", "sort": "ligand exchange", "process": "A model of a step in thermal atomic layer etching. Materials and reagents are varied systematically, so this pair needn't be a known or workable etch.", "surface": "fluorinated monoclinic HfO₂(-111), with 18.3 F per nm². The reacting atom is one of the top Hf atoms, chosen for its bonds to F. As prepared it has 5 F and 3 O as neighbours, of which 1 F is terminal. But the starting surface here is a rebuilt form that a search found, 1.19 eV below the prepared one in r²SCAN+rVV10, in which the Hf atom has already come out onto the surface, 6.3 Å from its site, and has 6 F as neighbours. An O and an F have also traded sites 8 Å from that atom, which gives 0.2 eV of that gain.", "notation": "Each energy is that of its equation's right side less the left, so it's negative where energy is released. What isn't in square brackets is a gas.", "series": [{"series": "On fluorides and fluorinated surfaces, a metal atom takes 4 CF₃COO in exchange for the surface's halide", "what_changes": "the surface", "here": "fluorinated monoclinic HfO₂(-111), with 18.3 F per nm²"}, {"series": "On fluorinated monoclinic HfO₂(-111), with 18.3 F per nm², one Hf atom takes 4 of an anionic ligand in exchange for the surface's halide", "what_changes": "the ligand", "here": "CF₃COO"}, {"series": "On fluorinated monoclinic HfO₂(-111), with 18.3 F per nm², one Hf atom takes one CF₃COO after another", "what_changes": "their number", "here": 4}, {"series": "On fluorides and fluorinated surfaces, a metal atom takes as many CF₃COO as its valence", "what_changes": "the surface", "here": "fluorinated monoclinic HfO₂(-111), with 18.3 F per nm²"}], "method": {"slab": "The slab was cut from the bulk crystal, with 3 trilayers, of which the lowest is held. Some of the top layer's O were each exchanged for two F, at places that were sought with the learned potential PET-MAD and ranked in r²SCAN+rVV10. That layer is an oxyfluoride, with about a quarter of the F below the surface. Its back has the same ending, which is held too. For this record DFT relaxed all but the 48 held atoms of the slab's 132 (Hf₃₆O₄₈F₄₈), in a periodic cell of 11.87 by 12.09 Å at 114° (1.31 nm²) that is 30 Å high.", "dft": "Plane-wave PAW DFT in our DFT code, with a cutoff of 570 eV (around which the plane waves fade out), the Γ point alone, Gaussian smearing of 0.02 eV and a dipole correction. Each gas is one molecule in a box, at the same cutoff. Structures were converged on r²SCAN+rVV10's own forces, to 0.03 eV/Å unless a doubt says otherwise, by our optimiser, in which a learned potential only chooses the next point. Each energy is then a single point with a search for lower electronic states, magnetic ones included. The values in HSE06-D3(BJ), rev-vdW-DF2, RPBE and ωB97M-V are such single points on r²SCAN+rVV10's structures, and not those methods' own minima or saddles. RPBE has no dispersion term, so can put a state that dispersion binds, as it does a large adsorbed molecule, far too high.", "search": "Each changed surface was searched with the potential PET-MAD-S 1.6, learned from r²SCAN without spin, with D3(BJ) added, in 528 to 816 relaxations from random starts, short hot dynamics, ligands placed anew and hops of anions. Only forms in which every ligand is whole and bonded to the reacting atom, and no other metal atom has moved by over 1.6 Å, were counted. Those counts include a deeper search, from new starts and with more moves of anions, for the starting surface, the surface with 3 CF₃COO on its Hf atom and 3 F fewer, the surface with 4 CF₃COO on its Hf atom and 4 F fewer and the surface without its Hf atom and 4 F. The prepared surface stays the start unless DFT puts another form over 0.1 eV lower. For the surface with 4 CF₃COO on its Hf atom and 4 F fewer, DFT also relaxed a form that was found from another start, or on the matching slab of Zr. A further search began from a form of the state before that DFT had relaxed. More starts were then made from these states' forms and their relatives' (with other ligands, or more or fewer, on this slab or a like one), and most were first relaxed and ranked with a second learned potential. Such a start led DFT to the given form of [the starting surface], [the surface with 3 CF₃COO on its Hf atom and 3 F fewer], [the surface with 4 CF₃COO on its Hf atom and 4 F fewer] and [the surface without its Hf atom and 4 F]. This record's counts and times leave out that ranking, and the starts that weren't kept. Molecules' shapes and spins were searched with the learned potential OrbMol-v2. DFT relaxed the lowest one or few of each, and its own lowest is given. A lower form may exist."}, "known_errors": ["This sort missed our check against the temperatures at which chlorosilanes and TiCl₄ begin to etch fluoride powders, which tests only an order. Over 17 cases, the energy of an atom's whole removal from one flat face in r²SCAN+rVV10 put 28 of 38 like pairs (74%) in the measured order, where the mark was 75% and chance gives 50%. Those cases rest on seven slabs, and no other ligand or sort of surface was tested.", "A search with twice the effort and another seed led DFT to a form of one of the changed surfaces over 0.1 eV lower in 11 of 46 repeated cases (by up to 1.33 eV). Those repeats were made without any deeper search. On halides, slabs with 1.5 to 2.1 times the atoms changed 12 cases' energies by 0.076 eV on average (2.1% of their mean size), and by at most 0.22. VASP, on the same structures and where it found the same total moments, changed 26 cases' energies by 0.035 eV on average (1.3% of their mean size), and by at most 0.18. A finer k-mesh changed 24 cases' energies by 0.007 eV on average (0.2% of their mean size), and by at most 0.08.", "With two or more ligands on the atom, one search alone can miss a far lower form. ", "Molecules and crystals passed our check of the changes between like cases, against measured or tabulated enthalpies, which include the vibrations that these energies lack. r²SCAN+rVV10's mean errors, with their shares of the enthalpies' mean size, were 0.17 eV (5%) for 19 sublimations of halides, 0.10 eV (9%) for 13 gaseous dimers and adducts, 0.31 eV (33%) for 9 gas reactions that each exchange two to four F for Cl (half of it from InF₃ alone) and 0.33 eV (35%) for 4 reactions that form gaseous acetylacetonates. In the first two groups its values mostly lie above the enthalpies. On r²SCAN+rVV10's structures the four shares were 4, 8, 50 and 52% in HSE06-D3(BJ); 11, 10, 39 and 46% in rev-vdW-DF2; 43, 42, 41 and 53% in RPBE; 4, 5, 35 and 24% in ωB97M-V.", "Energies are electronic ones, extrapolated to no smearing, with no zero-point, thermal or entropy terms and no spin–orbit coupling. They hold for this slab and coverage, and the slab's size wasn't varied for this case.", "These are differences between minima. No barrier was calculated, nor any decomposition of the ligands, and each gas is the one written molecule, though some would condense or form larger ones."], "doubts": ["Some of these results are doubtful; see the notes after them."], "values": [{"quantity": "energy to take up the last ligand from its acid", "definition": "[the surface with 3 CF₃COO on its Hf atom and 3 F fewer] + CF₃COOH → [the surface with 4 CF₃COO on its Hf atom and 4 F fewer] + HF", "eV": {"r²SCAN+rVV10": -0.54, "HSE06-D3(BJ)": -0.39, "rev-vdW-DF2": -0.29, "RPBE": 0.84, "ωB97M-V": -0.63}, "agreement": "The 4 methods with dispersion agree on the sign, and span 0.34 eV, or 63% of r²SCAN+rVV10's value. RPBE, without dispersion, has the opposite sign to r²SCAN+rVV10."}, {"quantity": "energy for the atom to leave with its ligands", "definition": "[the surface with 4 CF₃COO on its Hf atom and 4 F fewer] → [the surface without its Hf atom and 4 F] + Hf(CF₃COO)₄", "eV": {"r²SCAN+rVV10": 4.98, "HSE06-D3(BJ)": 4.56, "rev-vdW-DF2": 3.77, "RPBE": -0.32, "ωB97M-V": 5.24}, "agreement": "The 4 methods with dispersion agree on the sign, and span 1.47 eV, or 30% of r²SCAN+rVV10's value. RPBE, without dispersion, has the opposite sign to r²SCAN+rVV10."}, {"quantity": "energy for the atom to leave as its plain halide", "definition": "[the starting surface] → [the surface without its Hf atom and 4 F] + HfF₄", "eV": {"r²SCAN+rVV10": 2.78, "HSE06-D3(BJ)": 2.59, "rev-vdW-DF2": 2.19, "RPBE": 1.03, "ωB97M-V": 2.87}, "agreement": "The 4 methods with dispersion agree on the sign, and span 0.68 eV, or 24% of r²SCAN+rVV10's value. RPBE, without dispersion, has the same sign as r²SCAN+rVV10."}, {"quantity": "energy of the whole removal from this site", "definition": "[the starting surface] + 4 CF₃COOH → [the surface without its Hf atom and 4 F] + Hf(CF₃COO)₄ + 4 HF", "eV": {"r²SCAN+rVV10": 3.4, "HSE06-D3(BJ)": 3.34, "rev-vdW-DF2": 3.11, "RPBE": 2.76, "ωB97M-V": 3.39}, "agreement": "The 4 methods with dispersion agree on the sign, and span 0.29 eV, or 9% of r²SCAN+rVV10's value. RPBE, without dispersion, has the same sign as r²SCAN+rVV10."}], "notes": ["With 3 CF₃COO, 1 of the surface's own O has changed site. That state's energy includes this, on which the methods can differ much.", "With 3 CF₃COO, the Hf atom has moved 5.7 Å from its place in the rebuilt surface.", "With 4 CF₃COO, 1 of the surface's own O has changed site. That state's energy includes this, on which the methods can differ much.", "With 4 CF₃COO, the Hf atom has moved 5.6 Å from its place in the rebuilt surface."], "states": {"about": "All of these are r²SCAN+rVV10's, unless a key names another method. An atom's number is its place in the cell, and a bonded neighbour is any atom within about 1.3 times the sum of the covalent radii. A slab's gap and edges are those of the whole thin slab at its k-points, surface states and underside included, so they aren't the material's own. Where a molecule has no bound empty level, its LUMO is a state of its box. The dipole is the whole cell's, and is positive where its positive end is on top. Numbers differ from state to state. Positions are those of the reacting atom, its ligands and their bonded neighbours, or of the atoms around a vacancy, with the vacuum along +z.", "each": [{"state": "the starting surface", "formula": "Hf₃₆O₄₈F₄₈", "other_starts_relaxed_by_dft_lie_higher_by_eV": [0.22, 0.35, 0.62, 0.67, 0.68, 0.76, 0.77, 0.9, 1.19], "bonded_neighbours_Å": {"Hf112": "F127 1.88, F131 1.89, F95 1.89, F125 2.19, F130 2.20, F128 2.22"}, "bonds_that_tie_it_to_the_surface_Å": {"Hf112": [2.19, 2.2, 2.22]}, "bader_charges_e": {"Hf112": 2.85}, "gap_eV": {"r²SCAN+rVV10": 5.09, "HSE06-D3(BJ)": 6.27}, "band_edges_from_the_vacuum_eV": {"r²SCAN+rVV10": {"highest_filled": -9.91, "lowest_empty": -4.83}, "HSE06-D3(BJ)": {"highest_filled": -10.78, "lowest_empty": -4.51}}, "dipole_e_Å": -0.24, "positions_Å": "F95 0.26 -3.77 18.75; Hf112 -0.50 -2.18 18.07; F125 -1.22 -0.74 16.59; F127 -1.98 -1.86 19.19; F128 0.85 -2.43 16.33; F130 -1.84 -3.41 16.84; F131 0.70 -0.86 18.68"}, {"state": "the surface with 3 CF₃COO on its Hf atom and 3 F fewer", "formula": "Hf₃₆C₆O₅₄F₅₄", "other_starts_relaxed_by_dft_lie_higher_by_eV": [0.14, 0.14, 0.24, 0.45, 0.6, 2.17, 2.39, 2.65, 2.68], "bonded_neighbours_Å": {"Hf111": "F128 1.89, F126 2.05, F118 2.11, O143 2.06, O130 2.06, O144 2.07"}, "bonds_that_tie_it_to_the_surface_Å": {"Hf111": [2.05, 2.11]}, "ligands'_bonds_to_metal_atoms_Å": ["CF₃COO: O130–Hf111 2.06, O136–Hf102 2.18", "CF₃COO: O137–Hf103 2.19, O143–Hf111 2.06", "CF₃COO: O144–Hf111 2.07, O150–Hf104 2.17"], "rise_from_its_starting_place_Å": -0.37, "bader_charges_e": {"Hf111": 2.87, "O130": -1.27, "O136": -1.26, "O137": -1.26, "O143": -1.26, "O144": -1.26, "O150": -1.25, "sum over the ligands": -2.09}, "gap_eV": {"r²SCAN+rVV10": 4.64, "HSE06-D3(BJ)": 5.88}, "dipole_e_Å": 0.38}, {"state": "the surface with 4 CF₃COO on its Hf atom and 4 F fewer", "formula": "Hf₃₆C₈O₅₆F₅₆", "other_starts_relaxed_by_dft_lie_higher_by_eV": [0.12, 0.12, 0.17, 0.75, 0.82, 0.84, 1.92, 2.02, 2.02, 2.07], "bonded_neighbours_Å": {"Hf111": "F127 1.88, F118 2.10, F125 2.15, O143 2.10, O135 2.13, O136 2.17, O156 2.21"}, "bonds_that_tie_it_to_the_surface_Å": {"Hf111": [2.1, 2.15]}, "ligands'_bonds_to_metal_atoms_Å": ["CF₃COO: O129–Hf102 2.15, O135–Hf111 2.13", "CF₃COO: O136–Hf111 2.17, O142–Hf103 2.09", "CF₃COO: O143–Hf111 2.10, O149–Hf104 2.16", "CF₃COO: O150–Hf106 2.16, O156–Hf111 2.21"], "rise_from_its_starting_place_Å": -0.44, "bader_charges_e": {"Hf111": 2.89, "O129": -1.26, "O135": -1.26, "O136": -1.24, "O142": -1.28, "O143": -1.27, "O149": -1.26, "O150": -1.27, "O156": -1.25, "sum over the ligands": -2.85}, "gap_eV": {"r²SCAN+rVV10": 4.98, "HSE06-D3(BJ)": 6.22}, "band_edges_from_the_vacuum_eV": {"r²SCAN+rVV10": {"highest_filled": -9.2, "lowest_empty": -4.21}, "HSE06-D3(BJ)": {"highest_filled": -10.1, "lowest_empty": -3.88}}, "dipole_e_Å": 0.2, "positions_Å": "Hf102 4.57 3.28 14.68; Hf103 -1.82 -0.22 14.69; Hf104 -1.28 6.98 14.65; Hf106 -4.28 1.97 14.61; Hf111 0.52 3.34 17.63; F118 0.64 2.38 15.77; F125 1.74 4.60 16.38; F127 0.64 3.55 19.49; O129 4.41 3.20 16.82; C130 3.74 2.67 17.75; C131 4.56 2.16 18.96; F132 4.75 3.21 19.78; F133 5.74 1.70 18.59; F134 3.90 1.22 19.63; O135 2.50 2.57 17.82; O136 -0.01 1.29 18.12; C137 -0.57 0.25 17.74; C138 -0.89 -0.82 18.83; F139 -0.12 -1.89 18.65; F140 -0.69 -0.34 20.05; F141 -2.17 -1.19 18.71; O142 -0.93 -0.06 16.57; O143 -0.34 5.25 17.65; C144 -0.06 6.47 17.54; C145 0.85 7.07 18.65; F146 1.26 8.29 18.33; F147 0.16 7.12 19.79; F148 1.91 6.27 18.82; O149 -0.45 7.22 16.63; O150 -3.69 3.19 16.29; C151 -2.75 3.39 17.11; C152 -3.16 4.15 18.40; F153 -4.36 3.76 18.83; F154 -3.22 5.47 18.14; F155 -2.27 3.95 19.36; O156 -1.57 3.05 16.96"}, {"state": "CF₃COOH", "formula": "C₂HO₂F₃", "bonded_neighbours_Å": {"H1": "O2 0.97"}, "bader_charges_e": {"H1": 0.61, "O8": -1.18}}, {"state": "HF", "formula": "HF", "bonded_neighbours_Å": {"H1": "F2 0.92"}, "bader_charges_e": {"H1": 0.72, "F2": -0.72}}, {"state": "the surface without its Hf atom and 4 F", "formula": "Hf₃₅O₄₈F₄₄", "other_starts_relaxed_by_dft_lie_higher_by_eV": [0.29, 0.32, 0.35, 0.35, 0.69, 0.93, 1.0, 1.0, 1.02, 1.18], "bonded_neighbours_Å": {"F124": "Hf105 1.89", "F126": "Hf111 1.89", "F121": "Hf103 1.89", "Hf105": "F124 1.89, F100 2.22, O93 2.11, O110 2.14, O88 2.18, O86 2.21, O80 2.23", "F123": "Hf106 1.90", "Hf112": "F127 1.87, F116 2.10, F99 2.22, F113 2.43, O85 2.05, O110 2.12, O88 2.14", "Hf106": "F123 1.90, F119 2.18, O89 2.10, O108 2.12, O85 2.14, O91 2.23, O79 2.27"}, "gap_eV": {"r²SCAN+rVV10": 5.04, "HSE06-D3(BJ)": 6.23}, "dipole_e_Å": -0.01, "positions_Å": "Hf105 -3.50 9.35 14.50; Hf106 2.61 13.06 14.53; Hf112 -0.61 10.79 15.18; F121 -6.46 10.78 16.63; F123 2.82 12.85 16.41; F124 -3.72 9.42 16.38; F126 -7.11 7.24 16.94"}, {"state": "Hf(CF₃COO)₄", "formula": "HfC₈O₈F₁₂", "bonded_neighbours_Å": {"Hf1": "8 O at 2.18 to 2.21, C24 2.53, C17 2.53, C10 2.53, C3 2.53"}, "bader_charges_e": {"Hf1": 2.75, "O2": -1.2, "O8": -1.22, "O9": -1.22, "O15": -1.2, "O16": -1.22, "O22": -1.2, "O23": -1.22, "O29": -1.2}, "homo_lumo_gap_eV": {"r²SCAN+rVV10": 5.1, "HSE06-D3(BJ)": 6.5}, "positions_Å": "Hf1 10.67 9.84 10.31; O2 12.04 8.29 9.53; C3 11.23 8.06 8.60; C4 11.53 7.00 7.53; F5 10.55 6.09 7.52; F6 11.57 7.58 6.32; F7 12.69 6.39 7.76; O8 10.14 8.71 8.52; O9 10.00 8.21 11.60; C10 8.80 8.59 11.47; C11 7.69 7.80 12.19; F12 7.66 6.55 11.70; F13 7.96 7.74 13.50; F14 6.51 8.36 12.01; O15 8.53 9.60 10.77; O16 10.59 11.26 11.97; C17 11.72 10.85 12.38; C18 12.32 11.50 13.64; F19 11.48 11.34 14.67; F20 12.49 12.81 13.43; F21 13.50 10.96 13.95; O22 12.33 9.94 11.77; O23 11.96 11.17 9.15; C24 10.95 11.84 8.79; C25 11.16 13.05 7.86; F26 11.72 12.63 6.72; F27 11.98 13.92 8.45; F28 10.01 13.65 7.58; O29 9.80 11.52 9.18"}, {"state": "HfF₄", "formula": "HfF₄", "bonded_neighbours_Å": {"Hf1": "F5 1.89, F2 1.89, F4 1.89, F3 1.89"}, "bader_charges_e": {"Hf1": 2.78, "F5": -0.69}}]}, "notes_on_the_results": {"doubts": ["In the surface with 4 CF₃COO on its Hf atom and 4 F fewer the ligands come within 2.7 Å of their periodic images, so its energy is that of a crowded layer.", "In the surface with 4 CF₃COO on its Hf atom and 4 F fewer, 3 atoms that lay over 6 Å from the site have moved by over 0.9 Å, so its energy includes a wider rearrangement, and may depend on the cell."]}, "run_times": ["r²SCAN+rVV10 relaxation in our DFT code, with the learned potential PET-MAD choosing the steps, 64 runs (127 to 156 atoms): 49 to 438 s each on 16 vCPUs (AMD EPYC, AMD EPYC 9755, Intel Xeon).", "r²SCAN+rVV10 single point in our DFT code, with a search for lower electronic states, 64 runs (127 to 156 atoms): 107 to 1,482 s each on 16 vCPUs (AMD EPYC, AMD EPYC 9755, Intel Xeon, Intel Xeon 6975P-C, Intel Xeon Platinum 8488C).", "search for low forms with the learned potential PET-MAD and D3(BJ), 18 runs (127 to 156 atoms): 947 to 8,595 s each on 16 vCPUs (AMD EPYC, Intel Xeon).", "search for low forms with the learned potential PET-MAD and D3(BJ), 2 runs (132 atoms): 2,645 to 3,143 s each on 32 vCPUs (AMD EPYC).", "rev-vdW-DF2 single point in our DFT code, with a search for lower electronic states, 5 runs (127 to 156 atoms): 71 to 216 s each on 16 vCPUs (AMD EPYC, AMD EPYC 9755).", "RPBE single point in our DFT code, with a search for lower electronic states, 5 runs (127 to 156 atoms): 51 to 190 s each on 16 vCPUs (AMD EPYC, AMD EPYC 9755).", "HSE06-D3(BJ) single point in our DFT code, with a search for lower electronic states, 5 runs (127 to 156 atoms): 23 to 32 s each on one H100.", "ωB97M-V single point in our DFT code, with a search for lower electronic states, 5 runs (127 to 156 atoms): 56 to 74 s each on one H100.", "search for a molecule's low forms with the learned potential OrbMol-v2, 4 runs (2 to 29 atoms): 16 to 322 s each on 8 vCPUs (AMD EPYC, Intel Xeon).", "r²SCAN+rVV10 relaxation of a molecule in our DFT code, with the learned potential OrbMol-v2 choosing the steps, 4 runs (2 to 29 atoms): 12 to 64 s each on 16 vCPUs (AMD EPYC).", "r²SCAN+rVV10 single point of a molecule in our DFT code, with a search for lower electronic states, 3 runs (2 to 8 atoms): 32 to 57 s each on 8 vCPUs (AMD EPYC).", "rev-vdW-DF2 single point of a molecule in our DFT code, with a search for lower electronic states, 3 runs (2 to 8 atoms): 18 to 27 s each on 8 vCPUs (AMD EPYC).", "RPBE single point of a molecule in our DFT code, with a search for lower electronic states, 3 runs (2 to 8 atoms): 9 to 14 s each on 8 vCPUs (AMD EPYC).", "HSE06-D3(BJ) single point of a molecule in our DFT code, with a search for lower electronic states, 2 runs (5 to 8 atoms): 11 to 15 s each on one H200.", "ωB97M-V single point of a molecule in our DFT code, with a search for lower electronic states (8 atoms): 19 s on one H200.", "HSE06-D3(BJ) single point of a molecule in our DFT code, with a search for lower electronic states (2 atoms): 19 s on 8 vCPUs (AMD EPYC).", "ωB97M-V single point of a molecule in our DFT code, with a search for lower electronic states (2 atoms): 66 s on 8 vCPUs (AMD EPYC).", "r²SCAN+rVV10 single point of a molecule in our DFT code, with a search for lower electronic states (29 atoms): 78 s on 16 vCPUs (AMD EPYC).", "rev-vdW-DF2 single point of a molecule in our DFT code, with a search for lower electronic states (29 atoms): 128 s on 16 vCPUs (Intel Xeon).", "RPBE single point of a molecule in our DFT code, with a search for lower electronic states (29 atoms): 56 s on 16 vCPUs (Intel Xeon).", "HSE06-D3(BJ) single point of a molecule in our DFT code, with a search for lower electronic states (29 atoms): 154 s on 16 vCPUs (AMD EPYC).", "ωB97M-V single point of a molecule in our DFT code, with a search for lower electronic states (29 atoms): 337 s on 16 vCPUs (AMD EPYC).", "ωB97M-V single point of a molecule in our DFT code, with a search for lower electronic states (5 atoms): 17 s on one H100."]}